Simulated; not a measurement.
{"formula": "Ba2ZnTeSe5", "space_group": "Cmc2_1", "property": "relaxed structure and formation energy", "method": {"name": "r²SCAN+rVV10", "program": "dft"}, "notes": ["A learned potential took the relaxation's first steps, and DFT finished it. No distortion of lower symmetry was looked for, except any that an order of spins or orbitals brings, so the crystal may be unstable against one.", "The values with spin–orbit coupling rest on a further run, with no atom moved. All the others leave it out.", "The hull is built from a list of measured and predicted phases of these elements, in the same method. Most of those were relaxed by a learned potential and then loosely by DFT, which in a few left the potential's cell as it was.", "A label such as Ba1 counts that element's sites, in the structure's order.", "The formation energy is relative to bcc Ba, hcp Zn, trigonal Te and trigonal Se.", "Our list of phases has no other structure of this formula, so none was compared.", "Its two gaps alone don't show whether spin–orbit coupling has inverted the bands.", "With spin–orbit coupling a gap in r²SCAN+rVV10 is usually too narrow, unless the bands are inverted, so it needn't be nearer the real one than the gap without."], "caution": "Some of these results are doubtful; see the notes after them.", "structure": {"cell": {"a": 4.24, "b": 18.954, "c": 12.879}, "sites": [["Ba", "4a", 0, 0.1035, 0], ["Ba", "4a", 0, 0.124, 0.3832], ["Zn", "4a", 0, 0.4386, 0.2388], ["Te", "4a", 0, 0.2163, 0.6692], ["Se", "4a", 0, 0.0591, 0.6394], ["Se", "4a", 0, 0.2759, 0.0237], ["Se", "4a", 0, 0.303, 0.3167], ["Se", "4a", 0, 0.355, 0.6891], ["Se", "4a", 0, 0.5003, 0.4005]], "relaxed_in": "r²SCAN+rVV10", "before_relaxation": {"source": "a calculated one from the Alexandria database", "space_group": "Cmc2_1", "cell": {"a": 4.293, "b": 19.327, "c": 13.082}, "sites": [["Ba", "4a", 0, 0.1032, 0], ["Ba", "4a", 0, 0.1227, 0.3798], ["Zn", "4a", 0, 0.4346, 0.2375], ["Te", "4a", 0, 0.2173, 0.6645], ["Se", "4a", 0, 0.0637, 0.6371], ["Se", "4a", 0, 0.2745, 0.0191], ["Se", "4a", 0, 0.3011, 0.3103], ["Se", "4a", 0, 0.3558, 0.6868], ["Se", "4a", 0, 0.4986, 0.397]]}}, "values": {"formation_energy_eV_per_atom": -1.257, "energy_above_hull_meV_per_atom": 38, "cohesive_energy_eV_per_atom": 3.72, "band_gap_eV": 0.45, "gap_is_direct": true, "least_direct_gap_eV": 0.45, "density_g_per_cm3": 5.54, "volume_Å3_per_atom": 28.75, "magnetic_order": "none", "formation_energy_with_spin_orbit_eV_per_atom": -1.253, "band_gap_with_spin_orbit_eV": 0.35, "least_direct_gap_with_spin_orbit_eV": 0.35, "dimensions_of_bonding": 3, "is_polar": true, "nearest_neighbours_Å": {"Zn–Se": 2.39, "Te–Se": 2.64, "Ba–Se": 3.16}, "neighbours": {"Ba1": "8 Se at 3.16 to 3.63 Å", "Ba2": "8 Se at 3.17 to 3.52 Å", "Zn": "4 Se (1 at 2.39, 2 at 2.48 and 1 at 2.76 Å) [ZnSe₄ tetrahedron, uneven bonds, angles 98 to 118°]", "Te": "6 Se at 2.64 to 3.00 Å [TeSe₆ octahedron, uneven bonds, angles 84 to 97°]", "Se1": "2 Zn at 2.48 Å (118° apart), 1 Te at 3.00 Å and 2 Ba at 3.52 and 3.57 Å", "Se2": "2 Te at 2.83 Å (97° apart) and 3 Ba (1 at 3.28 and 2 at 3.37 Å)", "Se3": "1 Zn at 2.76 Å, 2 Te at 2.87 Å and 3 Ba (1 at 3.50 and 2 at 3.63 Å)", "Se4": "1 Te at 2.64 Å and 4 Ba (2 at 3.30 and 2 at 3.32 Å)", "Se5": "1 Zn at 2.39 Å and 4 Ba (2 at 3.16 and 2 at 3.17 Å)"}, "lowest_mixture_of_other_formulas": [{"formula": "BaTeSe3", "space_group": "Pnma", "share_of_atoms": 0.556, "formation_energy_eV_per_atom": -1.033, "structure_is_by_analogy": true}, {"formula": "Ba2ZnSe3", "space_group": "Pnma", "share_of_atoms": 0.333, "formation_energy_eV_per_atom": -1.89, "structure_is_from": "the Materials Project"}, {"formula": "ZnSe", "space_group": "F-43m", "share_of_atoms": 0.111, "formation_energy_eV_per_atom": -0.828, "structure_is_from": "the Materials Project"}], "energy_above_that_mixture_meV_per_atom": 38}, "notes_on_the_results": {"notes": ["With a gap as narrow as this crystal's, r²SCAN+rVV10 can put the wrong valley lowest, as it does in Ge.", "Through its 8 Se, Ba1 shares faces with 3 Ba, edges with 3 Ba, 2 Zn and 3 Te, and corners with 4 Ba, 2 Zn and 3 Te. Through its 8 Se, Ba2 shares faces with 3 Ba and 1 Te, edges with 3 Ba and 2 Te, and corners with 4 Ba, 5 Zn and 2 Te. Through its 4 Se, Zn shares edges with 2 Ba and 2 Te, and corners with 7 Ba and 2 Zn (Zn–Se–Zn 118°). Through its 6 Se, Te shares a face with 1 Ba, edges with 5 Ba, 2 Zn and 2 Te, and corners with 5 Ba.", "No moments survive from a start with parallel spins.", "The band gap is direct, at Γ. The conduction bands are as low at the zone-boundary point k = (0, 1, 0), to within 0.01 eV. Here k is in the reciprocal axes of the conventional cell.", "In r²SCAN+rVV10, a gap as narrow as this crystal's is often half the real one, or less."], "on_the_method": {"known_error": "On compounds with a large volume per atom in our tests, it missed measured formation enthalpies by 0.06 eV per atom and volumes by 1.7% on average. Its competing phases and elements may have used any of our builds. Put on one zero, their energies agreed within 0.13 meV per atom in nine of ten, but about one magnetic run in fifty ended in another state."}}, "run_times": {"relaxation_and_ground_state": ["The learned potential PET-MAD, first guess at the structure, which DFT may not use (18 atoms): 13 s on 4 vCPUs (AMD EPYC).", "r²SCAN+rVV10 single point, 2 runs (18 atoms): 31 s (24 k-points) and 53 s (20 k-points, spin-polarised) on 4 vCPUs (AMD EPYC).", "r²SCAN+rVV10 single point (18 atoms, 80 k-points): 16 s on 16 vCPUs (AMD EPYC).", "r²SCAN+rVV10 relaxation (18 atoms, 40 k-points, 9 steps): 31 s on 16 vCPUs (AMD EPYC).", "r²SCAN+rVV10 single point with band energies, 2 runs (18 atoms, 80 k-points): 19 s (bands at 8 k-points) and 36 s (bands at 69 k-points) on 16 vCPUs (AMD EPYC).", "r²SCAN+rVV10+SOC single point with band energies, 2 runs (18 atoms, 24 k-points): 43 s (bands at 10 k-points) and 44 s (with a search for the band edges over many further k-points) on 16 vCPUs (AMD EPYC).", "Together these used 57 vCPU-minutes."]}}